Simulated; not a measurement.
{"formula": "NaBePO4", "space_group": "P2_1/c", "property": "the electronic and static permittivities, Born charges and optical vibrations at Γ", "method": {"name": "the dielectric response, starting from the crystal as relaxed in revPBE+D3", "program": "our DFT code", "run_in": "revPBE+D3", "as_run": ["Our DFT code calculated the response to a field and the vibrations at Γ by perturbation theory in revPBE+D3, for the relaxed crystal."], "by_quantity": ["birefringence: revPBE+D3, of the electrons alone, at long wavelengths; in size", "refractive index: revPBE+D3, of the electrons alone, at long wavelengths"], "in_general": "Perturbation theory gives the electronic permittivity and, except in most magnets, the Born charges. Where it can't take the ground state's functional, another stands in. Harmonic vibrations give the ions' part. Against measurements, r²SCAN's electronic permittivity was typically 5% off (HSE06's 2%), at worst 31% high or 66% low, and the top frequency 3%. Across 120 crystals, r²SCAN's static permittivity was typically 4% off below 20, and 21% above. Our DFT code gives the electrons' response and force constants. A repeat uses VASP. Our own scripts take slopes where runs give only forces or Berry phases, impose symmetry and sum rules, find the modes, and apply Gonze and Lee's formulas."}, "notes": ["Our DFT code calculated the response to a field and the vibrations at Γ by perturbation theory in revPBE+D3, for the relaxed crystal."], "values": {"electronic_permittivity": 2.53, "static_permittivity": 6.3, "refractive_index": 1.591, "birefringence": 0.012, "lowest_optical_vibration_at_Γ_in_cm⁻¹": 67, "highest_vibration_at_Γ_without_the_longitudinal_shift_in_cm⁻¹": 1140, "highest_vibration_at_Γ_with_the_longitudinal_shift_in_cm⁻¹": 1152}, "structure": {"cell": {"a": 8.133, "b": 7.775, "c": 16.383, "beta": 119.71}, "sites": [["Na", "4e", 0.0019, 0.0061, 0.2494], ["Na", "4e", 0.2936, 0.0312, 0.0676], ["Na", "4e", 0.3572, 0.0304, 0.5889], ["Be", "4e", 0.0183, 0.1686, 0.4199], ["Be", "4e", 0.3182, 0.1684, 0.2405], ["Be", "4e", 0.343, 0.6671, 0.4087], ["P", "4e", 0.0268, 0.7096, 0.9183], ["P", "4e", 0.316, 0.715, 0.7361], ["P", "4e", 0.3407, 0.2126, 0.9086], ["O", "4e", 0.0708, 0.2491, 0.5227], ["O", "4e", 0.1083, 0.525, 0.9371], ["O", "4e", 0.1188, 0.2271, 0.6877], ["O", "4e", 0.1259, 0.2201, 0.876], ["O", "4e", 0.1926, 0.6623, 0.4469], ["O", "4e", 0.2096, 0.6599, 0.1521], ["O", "4e", 0.2461, 0.7346, 0.8083], ["O", "4e", 0.2704, 0.5286, 0.6976], ["O", "4e", 0.3891, 0.0297, 0.8898], ["O", "4e", 0.3908, 0.1578, 0.3524], ["O", "4e", 0.4555, 0.2433, 0.5153], ["O", "4e", 0.468, 0.2514, 0.2132]], "relaxed_in": "revPBE+D3", "starting_structure": "a measured one from the Crystallography Open Database"}, "notes_on_the_results": {"notes": ["Electronic permittivity ε∞, with the ions held: 2.51 along b, and from 2.54 to 2.55 in the plane of a and c, with a mean of 2.53. Well below the gap and above the vibrations, the mean gives a refractive index of 1.591, and the birefringence is 0.012.", "Born charges in e, as means over directions, with their range over an element's sites: Na +1.12 to +1.15, Be +1.97 to +2.01, P +3.35 to +3.39, O −1.65 to −1.60.", "Static permittivity, with the ions free and the cell held: 6.27 along b, and from 6.20 to 6.49 in the plane of a and c, with a mean of 6.32. Of the 3.79 that the ions add to the mean, 0.28 comes from the vibration at 156 cm⁻¹ (kinetic energy 54% Na and 39% O). The lowest vibration that adds 0.1 or more is at 121 cm⁻¹ (57% O, 24% Na and 14% P), and adds 0.11. The polar vibrations' mean frequency, weighted by what each adds and taken over inverse squares, is 212 cm⁻¹. That leaves out those under 98 cm⁻¹, which together add only 0.09.", "Optical vibrations at Γ, without the longitudinal shift, run from 67 to 1140 cm⁻¹, and number 249. The lowest one's kinetic energy is 70% O, 16% Na and 11% P, and the highest one's 60% O and 38% P. With the field that a long polar wave brings, the highest frequency in any direction is 1152 cm⁻¹."]}, "run_times": {"this_calculation": ["Our DFT code, revPBE+D3 DFPT Γ-point phonons, permittivity and Born charges with their ground state (84 atoms, 12 k-points, further k-points of its own for the field's response): 5.2 min on 16 vCPUs (AMD EPYC)."]}}